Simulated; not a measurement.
{"formula": "Ba2InBiAs", "space_group": "P2_1/m", "property": "magnetic ground state among collinear orders", "method": {"name": "r²SCAN+rVV10", "program": "dft", "known_error": "On metals with no moment on V to Ni or in an f shell in our tests, it told rightly whether a magnet has a net moment or is an antiferromagnet in 4 of 7, gave moments to 7 of 18 that have no magnetic order, and made weak magnets' moments several times too large. Its competing phases and elements may have used any of our builds. Put on one zero, their energies agreed within 0.13 meV per atom in nine of ten, but about one magnetic run in fifty ended in another state."}, "notes": ["The moments are spins alone, and a site's is that within a sphere whose radius is about 0.4 of its atom's shortest bond.", "The values with spin–orbit coupling rest on a further run, with no atom moved and the spins started along c. All the others leave it out.", "This is the lowest state found from two collinear starts."], "caution": "Some of these results are doubtful; see the notes after them.", "structure": {"cell": {"a": 8.068, "b": 4.745, "c": 10.542, "beta": 107.56}, "sites": [["Ba", "2e", 0.208, 0.25, 0.3965], ["Ba", "2e", 0.2295, 0.25, 0.9791], ["In", "2e", 0.5049, 0.25, 0.7752], ["Bi", "2e", 0.7142, 0.25, 0.3158], ["As", "2e", 0.8357, 0.25, 0.8159]], "relaxed_in": "r²SCAN+rVV10", "starting_structure": "a calculated one from the Alexandria database"}, "values": {"magnetic_order": "ferromagnetic", "kind_of_order_is_decided_in_this_method": false, "net_moment_μB_per_formula_unit": 0.42, "magnetisation_T": 0.025, "site_moments_μB": {"In": 0.03}, "spin_polarisation_at_fermi_level_percent": -3, "with_spin_orbit": {"net_spin_moment_μB_per_formula_unit": 0.29}, "without_it_on_the_same_k_points": {"net_spin_moment_μB_per_formula_unit": 0.42}}, "ground_state": {"method": "r²SCAN+rVV10", "program": "dft", "energy_above_hull_meV_per_atom": 99}, "notes_on_the_results": {"notes": ["The polarisation is averaged over about 0.1 eV, and is negative since it favours the minority spin.", "The magnetic order is undecided, since no order with opposed spins was tried. The values are for parallel spins. DFT often gives a metal weak moments that the real one lacks, so this one's may not be real.", "Spin–orbit coupling takes the ground state's density of states at the Fermi level from 0.44 to 0.55 per eV per atom."]}}